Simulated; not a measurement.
{"series": "Responses to fields and strains: ZrO2 with n Sr on cation sites and n anion vacancies, in a cell of 32 formula units, stress-free", "what_changes": "the number n", "about": "These values are gathered from the members' own records, and the series may have further members that aren't given here. A pair of members is compared in the methods that have both. The methods disagree on it if two put it in opposite orders, each by more than any stated margin, and it's otherwise too close to tell if one is within that margin. Signs are counted likewise. A percentage is null where the mean size is within the margin. Agreement between methods doesn't show that they're right.", "quantities": [{"quantity": "the polar phase's mean static permittivity", "methods_and_checks": ["DFT, for one domain at 0 K, from structures that the learned potential PET-MAD proposed. Each functional has its own relaxations. Against measurements, the static permittivity of stress-free cells in r²SCAN+rVV10 had errors of −31 to +145% (8 values) in HfO2 and its alloys and −11 to +27% (6 values) in ZrO2 and its alloys."], "members": [{"member": "n = 0 (Zr32O64)", "r²SCAN+rVV10": 25.0, "r²SCAN": 25.8, "PBEsol": 26.4, "LDA": 24.5, "HSE06": 24.8}, {"member": "n = 1 (Zr31SrO63)", "r²SCAN+rVV10": 25.2, "r²SCAN": 26.0, "PBEsol": 26.5, "LDA": 24.8, "HSE06": 25.1}, {"member": "n = 2 (Zr30Sr2O62)", "r²SCAN+rVV10": 25.5, "r²SCAN": 26.6, "PBEsol": 26.8, "LDA": 25.2, "HSE06": 26.0}, {"member": "n = 3 (Zr29Sr3O61)", "note": "In HSE06 the polar cell lies 25% of the way from the pure phase to the tetragonal phase, so its piezoelectric constants can be far from an undistorted one's.", "r²SCAN+rVV10": 27.9, "r²SCAN": 28.0, "PBEsol": 29.1, "HSE06": 26.8}], "agreement": {"margin": 0.3, "all methods": {"on_each_member's_sign": {"agree": 4, "disagree": 0}, "on_each_pair's_order": {"agree": 4, "disagree": 0, "too_close_to_tell": 2}}, "r²SCAN against r²SCAN+rVV10": {"on_each_member's_sign": {"agree": 4, "disagree": 0}, "on_each_pair's_order": {"agree": 4, "disagree": 0, "too_close_to_tell": 2}, "mean_difference": 0.7, "mean_absolute_difference_as_percent_of_the_mean_size": 2.7, "mean_absolute_difference_in_changes_between_members_as_percent_of_their_mean_size": 33.3}, "PBEsol against r²SCAN+rVV10": {"on_each_member's_sign": {"agree": 4, "disagree": 0}, "on_each_pair's_order": {"agree": 4, "disagree": 0, "too_close_to_tell": 2}, "mean_difference": 1.3, "mean_absolute_difference_as_percent_of_the_mean_size": 5.0, "mean_absolute_difference_in_changes_between_members_as_percent_of_their_mean_size": 6.7}, "HSE06 against r²SCAN+rVV10": {"on_each_member's_sign": {"agree": 4, "disagree": 0}, "on_each_pair's_order": {"agree": 4, "disagree": 0, "too_close_to_tell": 2}, "mean_difference": -0.225, "mean_absolute_difference_as_percent_of_the_mean_size": 1.8, "mean_absolute_difference_in_changes_between_members_as_percent_of_their_mean_size": 54.4}, "LDA against r²SCAN+rVV10": {"on_each_member's_sign": {"agree": 3, "disagree": 0}, "on_each_pair's_order": {"agree": 1, "disagree": 0, "too_close_to_tell": 2}, "mean_difference": -0.4, "mean_absolute_difference_as_percent_of_the_mean_size": 1.6, "mean_absolute_difference_in_changes_between_members_as_percent_of_their_mean_size": 40.0}}}, {"quantity": "the polar phase's e33, in C/m²", "methods_and_checks": ["DFT, for one domain at 0 K, from structures that the learned potential PET-MAD proposed. Each functional has its own relaxations. Signs are for an axis along the polarisation, as counted from the fluorite structure. This quantity wasn't checked against measurements in HfO2 or ZrO2."], "members": [{"member": "n = 0 (Zr32O64)", "r²SCAN+rVV10": -1.66, "r²SCAN": -1.48, "PBEsol": -1.56, "LDA": -1.78, "HSE06": -1.41}, {"member": "n = 1 (Zr31SrO63)", "r²SCAN+rVV10": -1.6, "r²SCAN": -1.4, "PBEsol": -1.49, "LDA": -1.74, "HSE06": -1.31}, {"member": "n = 2 (Zr30Sr2O62)", "r²SCAN": -1.37, "PBEsol": -1.45, "LDA": -1.73, "HSE06": -1.29}, {"member": "n = 3 (Zr29Sr3O61)", "note": "In HSE06 the polar cell lies 25% of the way from the pure phase to the tetragonal phase, so its piezoelectric constants can be far from an undistorted one's.", "r²SCAN": -1.09, "PBEsol": -1.11, "HSE06": -0.99}]}, {"quantity": "the polar phase's d33 with its plane clamped, in pm/V", "methods_and_checks": ["DFT, for one domain at 0 K, from structures that the learned potential PET-MAD proposed. Each functional has its own relaxations. Signs are for an axis along the polarisation, as counted from the fluorite structure. This quantity wasn't checked against measurements in HfO2 or ZrO2."], "members": [{"member": "n = 0 (Zr32O64)", "r²SCAN+rVV10": -4.43, "r²SCAN": -3.9, "PBEsol": -4.29, "LDA": -4.76, "HSE06": -3.56}, {"member": "n = 1 (Zr31SrO63)", "r²SCAN+rVV10": -4.48, "r²SCAN": -3.86, "PBEsol": -4.27, "LDA": -4.87, "HSE06": -3.45}, {"member": "n = 2 (Zr30Sr2O62)", "r²SCAN": -4.06, "PBEsol": -4.42, "LDA": -5.04, "HSE06": -3.69}, {"member": "n = 3 (Zr29Sr3O61)", "note": "In HSE06 the polar cell lies 25% of the way from the pure phase to the tetragonal phase, so its piezoelectric constants can be far from an undistorted one's.", "r²SCAN": -3.68, "PBEsol": -3.77, "HSE06": -3.3}]}, {"quantity": "the tetragonal phase's mean static permittivity", "methods_and_checks": ["DFT, for one domain at 0 K, from structures that the learned potential PET-MAD proposed. Each functional has its own relaxations. Against measurements, the static permittivity of stress-free cells in r²SCAN+rVV10 had errors of −31 to +145% (8 values) in HfO2 and its alloys and −11 to +27% (6 values) in ZrO2 and its alloys."], "members": [{"member": "n = 0 (Zr32O64)", "r²SCAN+rVV10": 48.7, "r²SCAN": 56.8, "PBEsol": 51.5, "LDA": 40.2, "HSE06": 52.3}, {"member": "n = 1 (Zr31SrO63)", "r²SCAN+rVV10": 52.5, "r²SCAN": 66.1, "PBEsol": 56.5, "LDA": 41.0, "HSE06": 79.3}, {"member": "n = 2 (Zr30Sr2O62)", "r²SCAN+rVV10": 49.8, "r²SCAN": 70.9, "PBEsol": 52.1, "LDA": 38.2, "HSE06": 83.0}, {"member": "n = 3 (Zr29Sr3O61)", "note": "In r²SCAN+rVV10 it's nearer to the cubic phase than to the tetragonal one. In every method the tetragonal cell has distorted with the cell's own period, and only 33 to 39% of the Hf and Zr that could have eight bonds keep them. That can halve its permittivity. In r²SCAN+rVV10 the tetragonal cell would deform if it were wholly free, so its permittivity is only that of a held cell. The other methods weren't tested for that.", "PBEsol": 31.2, "LDA": 29.1, "HSE06": 31.2}]}, {"quantity": "the monoclinic phase's mean static permittivity", "methods_and_checks": ["DFT, for one domain at 0 K, from structures that the learned potential PET-MAD proposed. Each functional has its own relaxations. Against measurements, the static permittivity of stress-free cells in r²SCAN+rVV10 had errors of −31 to +145% (8 values) in HfO2 and its alloys and −11 to +27% (6 values) in ZrO2 and its alloys."], "members": [{"member": "n = 0 (Zr32O64)", "r²SCAN+rVV10": 19.8, "r²SCAN": 20.1, "PBEsol": 20.6, "LDA": 19.5, "HSE06": 19.2}, {"member": "n = 1 (Zr31SrO63)", "r²SCAN+rVV10": 19.9, "r²SCAN": 20.3, "PBEsol": 20.7, "LDA": 19.5, "HSE06": 19.5}, {"member": "n = 2 (Zr30Sr2O62)", "r²SCAN+rVV10": 20.8, "r²SCAN": 21.0, "PBEsol": 21.3, "LDA": 19.7, "HSE06": 20.2}, {"member": "n = 3 (Zr29Sr3O61)", "r²SCAN+rVV10": 19.8, "r²SCAN": 20.3, "PBEsol": 20.6, "LDA": 19.2, "HSE06": 19.6}], "agreement": {"margin": 0.2, "all methods": {"on_each_member's_sign": {"agree": 4, "disagree": 0}, "on_each_pair's_order": {"agree": 1, "disagree": 1, "too_close_to_tell": 4}}, "r²SCAN against r²SCAN+rVV10": {"on_each_member's_sign": {"agree": 4, "disagree": 0}, "on_each_pair's_order": {"agree": 3, "disagree": 0, "too_close_to_tell": 3}, "mean_difference": 0.35, "mean_absolute_difference_as_percent_of_the_mean_size": 1.7, "mean_absolute_difference_in_changes_between_members_as_percent_of_their_mean_size": 32.3}, "PBEsol against r²SCAN+rVV10": {"on_each_member's_sign": {"agree": 4, "disagree": 0}, "on_each_pair's_order": {"agree": 3, "disagree": 0, "too_close_to_tell": 3}, "mean_difference": 0.725, "mean_absolute_difference_as_percent_of_the_mean_size": 3.6, "mean_absolute_difference_in_changes_between_members_as_percent_of_their_mean_size": 29.0}, "LDA against r²SCAN+rVV10": {"on_each_member's_sign": {"agree": 4, "disagree": 0}, "on_each_pair's_order": {"agree": 1, "disagree": 0, "too_close_to_tell": 5}, "mean_difference": -0.6, "mean_absolute_difference_as_percent_of_the_mean_size": 3.0, "mean_absolute_difference_in_changes_between_members_as_percent_of_their_mean_size": 83.9}, "HSE06 against r²SCAN+rVV10": {"on_each_member's_sign": {"agree": 4, "disagree": 0}, "on_each_pair's_order": {"agree": 3, "disagree": 0, "too_close_to_tell": 3}, "mean_difference": -0.45, "mean_absolute_difference_as_percent_of_the_mean_size": 2.2, "mean_absolute_difference_in_changes_between_members_as_percent_of_their_mean_size": 45.2}}}]}